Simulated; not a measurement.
{"formula": "FePtAu2", "space_group": "P4mm", "property": "electric field gradients and quadrupole couplings", "method": {"name": "r²SCAN", "program": "dft", "known_error": "These runs use the DFT code's usual PAW data, as the ground state did."}, "notes": ["The gradients are for atoms at rest. Vzz is the tensor's principal value of largest size. A coupling is the size of eQVzz/h, for the isotope's tabulated quadrupole moment Q (Stone, IAEA, INDC(NDS)-0833, 2021). A site's number counts its element's sites in the structure's order.", "Spin–orbit coupling is left out, which can move the gradients at and beside Pt and Au. In our tests it moved some heavy elements' by next to nothing, and Bi's in Bi₂Se₃ by over half.", "We haven't compared a gradient at Pt with measurement, so the known error doesn't cover it.", "The gradients are those of the magnetic state, whose order, uneven filling of the orbitals or slight distortion can give a site a gradient or an asymmetry that the structure's symmetry forbids. Where it makes a site's atoms differ, the largest is given. An NQR line leaves out the hyperfine field of that order, which would split it.", "The remaining notes are on the crystal's structure and ground state.", "r²SCAN puts the magnetic metals Cr, Fe and Co too low in energy beside many of their compounds, so one that has been made can seem unstable, most of all where that element is among its competing phases.", "r²SCAN can give a metal moments that are too large, or that the real one lacks, and can choose the wrong order."], "caution": "Some of these results are doubtful; see the notes after them.", "structure": {"cell": {"a": 2.817, "c": 7.94}, "sites": [["Fe", "1a", 0, 0, 0], ["Pt", "1b", 0.5, 0.5, 0.2145], ["Au", "1a", 0, 0, 0.4826], ["Au", "1b", 0.5, 0.5, 0.7606]], "relaxed_in": "r²SCAN", "starting_structure": "a calculated one from the Alexandria database"}, "values": {"sites": {"Fe": {"Vzz_1e21_V_per_m2": 4.67, "asymmetry": 0.0}, "Pt": {"Vzz_1e21_V_per_m2": 10.1, "asymmetry": 0.0}, "Au1": {"Vzz_1e21_V_per_m2": 4.19, "asymmetry": 0.0, "Vzz_axis": "along c", "isotope": "197Au", "quadrupole_coupling_size_MHz": 55.4, "highest_NQR_line_MHz": 27.7}, "Au2": {"Vzz_1e21_V_per_m2": 3.21, "asymmetry": 0.0, "Vzz_axis": "along c", "isotope": "197Au", "quadrupole_coupling_size_MHz": 42.4, "highest_NQR_line_MHz": 21.2}}}, "ground_state": {"method": "r²SCAN", "program": "dft", "energy_above_hull_meV_per_atom": 87, "magnetic_order": "ferromagnetic"}, "notes_on_the_results": {"notes": ["By Löwdin's projections in the DFT code, Au1's d orbitals hold 9.76 electrons, and dxy + dx²−y² − (dxz + dyz)/2 − dz² is 0.00, with z along the axis of Vzz; Au2's d orbitals hold 9.72 electrons, and dxy + dx²−y² − (dxz + dyz)/2 − dz² is 0.00, with z along the axis of Vzz. These counts move charge from anions to cations, so they compare only between sites with like neighbours, and to about 0.03 electron. A positive imbalance makes Vzz more positive, but uneven p orbitals, which aren't counted, often outweigh it.", "The gradient at Pt is what is left of large parts that cancel.", "The gradient at Au1 and Au2 is less sure than the known error says. Those of linear gold(I) were 11 to 38% too small, and those of square-planar gold(III) up to 1.9 mm/s off, most of all where the measured one is near zero.", "At Fe and Pt, a coarser mesh of k-points may change the gradient by up to a quarter, or by 0.04 × 10²¹ V/m² where it is small."]}, "run_times": {"this_property": ["r²SCAN single point with electric field gradients (4 atoms, 15,680 k-points, spin-polarised): 3.1 min on 16 vCPUs (Intel Xeon).", "r²SCAN single point with electric field gradients on a coarser k-mesh as a check (4 atoms, 6,174 k-points, spin-polarised): 4.7 min on 4 vCPUs (Intel Xeon).", "r²SCAN single point (4 atoms, 4,624 k-points, spin-polarised): 57 s on 16 vCPUs (Intel Xeon).", "Together these used 83 vCPU-minutes."]}}